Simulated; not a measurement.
{"formula": "Na3Ba2EuBiSb2", "space_group": "Amm2", "property": "effective masses", "method": {"name": "r²SCAN+rVV10 without spin–orbit coupling or phonons, as the bare bands' conductivity masses, averaged over each edge's carriers at 300 K", "program": "The DFT code and BoltzTraP2 26.3.1", "known_error": "We have no test on magnets or on bands as narrow as its holes', whose masses depend strongly on the functional, and whose real carriers often hop as small polarons."}, "notes": ["A carrier's mass is the harmonic mean over directions.", "The distance to the next band is the least at one k-point, among the states within 0.1 eV of the edge.", "A density-of-states mass is that of one band with both spins which would hold as many carriers.", "The moments are held in their order, which a real crystal may have lost at 300 K. Another order, even of nearly the same energy, can halve or double a heavy mass.", "Values are capped at 50 mₑ. A heavier mass is only rough, and the interpolation's noise can make it far too light.", "r²SCAN+rVV10 puts europium's filled 4f states too high, so the holes here may be theirs where a real crystal's aren't.", "The remaining notes are on the crystal's structure and ground state.", "r²SCAN can make the volume of a compound of divalent Eu 5% too small.", "r²SCAN puts europium's filled 4f states too high, so the real gap may be much wider than r²SCAN's.", "With spin–orbit coupling a gap in r²SCAN+rVV10 is usually too narrow, so it needn't be nearer the real one than the gap without.", "r²SCAN+rVV10 can choose the wrong magnetic order, or give one to a crystal that really has none."], "caution": "Some of these results are doubtful; see the notes after them.", "structure": {"cell": {"a": 4.987, "b": 14.34, "c": 8.482}, "sites": [["Na", "2a", 0, 0, 0], ["Na", "4d", 0, 0.1212, 0.3665], ["Ba", "4e", 0.5, 0.2117, 0.0281], ["Eu", "2b", 0.5, 0, 0.6577], ["Bi", "2b", 0.5, 0, 0.2541], ["Sb", "4d", 0, 0.1597, 0.7387]], "relaxed_in": "r²SCAN+rVV10", "starting_structure": "a calculated one from the Open Quantum Materials Database"}, "values": {"electron_mass_mₑ": 0.27, "electron_masses_by_direction_mₑ": {"along a": 0.11, "along b": 0.71, "along c": 1.4}, "electron_density_of_states_mass_mₑ": 0.29, "effective_density_of_conduction_states_at_300_K_per_cm3": 4e+18, "conduction_bottom_at": "Γ", "distance_to_the_next_conduction_band_of_its_spin_eV": 0.29, "distance_to_the_conduction_bottom_of_the_other_spin_eV": 0.17, "hole_mass_mₑ": 14, "hole_masses_by_direction_mₑ": {"along a": 5.2, "along b": "over 50", "along c": "over 50"}, "hole_density_of_states_mass_mₑ": 5.6, "effective_density_of_valence_states_at_300_K_per_cm3": 3.3e+20, "valence_top_at": "Γ", "distance_to_the_next_valence_band_of_its_spin_eV": 0.0, "distance_to_the_valence_top_of_the_other_spin_eV": 0.84}, "ground_state": {"method": "r²SCAN+rVV10", "program": "dft", "energy_above_hull_meV_per_atom": 6, "magnetic_order": "ferromagnetic", "kind_of_order_is_decided_in_this_method": false}, "notes_on_the_results": {"notes": ["Spin–orbit coupling, which is left out, takes much of r²SCAN+rVV10's gap, so the real masses may be far from these, and even several times lighter.", "Holes, whose edge lies at Γ: 5.21 mₑ along a, 59 along b and 160 along c, with a harmonic mean of 13.9. Their density-of-states mass, that of one band with both spins which would hold as many carriers as all their valleys do, is 5.58 mₑ. At the edge's own wavevector, the next band of its spin lies 0.05 eV lower. Among the states within 0.1 eV of the edge, that vertical distance falls to zero. The other spin's edge lies about 0.84 eV lower.", "The gap of these bands, 0.19 eV, is well under HSE06's, 1.18, so a light band's mass is probably too light.", "The remaining notes are on the crystal's structure and ground state.", "The magnetic order is undecided, since the lowest states are too close to rank with confidence.", "The gap depends on the order: in r²SCAN+rVV10 and on the same k-points, another state, with opposed spins and no net moment, has a gap that is 0.10 eV wider."]}, "run_times": {"this_property": ["r²SCAN+rVV10 single point with band energies, 6 runs (9 atoms, 144 k-points, spin-polarised): from 31 s (bands at 42 k-points) to 2.2 min (bands at 320 k-points) on 16 vCPUs (Intel Xeon), summing to 7.9 min.", "BoltzTraP2, band interpolation and Boltzmann transport (9 atoms, 11 bands, 528 irreducible k-points): 20 s on 4 vCPUs (AMD EPYC).", "Together these used 2.1 vCPU-hours."]}}